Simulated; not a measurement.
{"material": "amorphous SiO₂/largely crystalline HfO₂ with an oxide layer of 75% Zr and 25% B", "family": "dipole layers between amorphous silica and largely crystalline hafnia", "design": {"dopant": "B", "codopant": "Zr", "share": 75}, "added_cations_1e14_per_cm2": {"B": 1.81, "Zr": 5.44}, "method": "Learned potentials made this structure. NEP89 quenched the two films, and PET-MAD relaxed them, and then, with every mass set to 25 u, melted the middle of the stack at 5000 K, held it at 3200 K for 4.5 ps, cooled it to 1400 K in 9 ps and then to 100 K, and relaxed it. r²SCAN at 500 eV (PAW, Γ point, dipole correction) then relaxed it for up to 12 steps, towards 0.12 eV/Å. Atoms tagged 0 stayed where the potentials put them, and those tagged 2 moved as one body. The undoped stacks' and crystalline oxides' values were calculated beforehand in the DFT code, with the same PAW files. A threshold shift is the vacuum step of a blank, which is the same stack with a layer of HfO₂, less this stack's.", "check_against_measurements": "This method missed its check: for six elements, differences between mean shifts were 0.32 V off, where 0.25 was allowed and predicting no change gives 0.44. That supports a large change's direction, and not its size. The other quantities are unchecked. No measured shift was compared for B. No measured shift was compared for Zr.", "limits": "There is no silicon channel, gate metal or fixed charge, and the layer was put at the interface by hand. The potentials have no explicit long-range electrostatics. PET-MAD's energies favour large dipoles more than r²SCAN's do, so it probably exaggerates differences between layers. The slab's free faces can set its gap. The melt's height is fixed by an assumed volume for each oxide, which the added thickness mostly repeats.", "note": "This is one small glass. Its step scatters from glass to glass by 0.6 to 1.2 V, depending on the layer, so only the mean of many is a prediction. A state's shares are as the DFT code divides it among the atoms, and another division would give other shares.", "zero_of_the_shifts": "The blank only adds HfO₂ to HfO₂, which should shift nothing, yet its vacuum step lies 0.26 ± 0.05 V from that of the stack with no layer, for an unknown cause. So the zero of these shifts is unsure by about that much, and those from the blank were mostly more negative than the measured ones. This layer's mean shift is negative from the blank and positive from the stack with no layer, so the calculation doesn't show which way it moves a threshold.", "threshold_shift_of_all_cells_V": {"mean": -0.106, "standard_error": 0.074, "cells": 128, "mean_from_the_stack_with_no_layer": 0.158}, "r2SCAN": {"vacuum_step_hafnia_less_silica_eV": -0.562, "slab_gap_eV": 3.828, "highest_filled_state_shares": {"Si": 0.0, "O": 0.94, "Hf": 0.06, "Zr": 0.0, "B": 0.0}, "lowest_empty_state_shares": {"Si": 0.02, "O": 0.33, "Hf": 0.02, "Zr": 0.63, "B": 0.01}, "threshold_shift_V": -1.412, "largest_force_left_eV_per_angstrom": 0.085, "dopants": {"B": {"effective_coordination_number": 2.99, "oxygen_bond_angstrom": 1.375, "share_of_its_oxygens_on_Si": 0.0, "share_of_its_oxygens_on_Hf": 0.33}, "Zr": {"effective_coordination_number": 4.67, "oxygen_bond_angstrom": 2.049, "share_of_its_oxygens_on_Si": 0.5, "share_of_its_oxygens_on_Hf": 0.35}}, "Si_O_Si_bridges": 42, "oxygens_on_one_Si": 12, "O_O_bonds": 0}, "structure_from_the_learned_potentials": {"cell_angstrom": [10.5, 10.5, 29.0], "elements": "Si Si O O O Si O Si Si O O Si O O Si O O O O O O Si O O Si Si Si Si O O O Si O O O O Si O Si O O O O O Si O O O Si O O Si O Si O O Si O O O Si O Si O O O O O Si O Si O O O O Hf O Hf O Hf O O Hf O Hf Hf O O Hf O O O Hf O Hf O Hf O O O Hf O Hf O Hf Hf O Hf O O O O O O O O O O O O Hf O O O O Hf Hf O O Hf O O O Hf Hf Hf O Hf O O Hf O O O Zr Zr O O B Zr Zr O O O O O B O O O Zr O Zr O O O O", "tags": "01101100010001111011011010111101100111011111110010010011101000001100010021211111222212222112121221111122111221211121212122121212122221222111221111111111111111111111111", "positions_angstrom": [[5.265, 9.789, 6.172], [7.457, 5.848, 9.19], [0.712, 3.335, 14.598], [4.364, 3.748, 6.576], [8.511, 5.335, 10.299], [1.301, 5.752, 12.007], [2.082, 4.79, 7.227], [4.171, 7.804, 8.185], [0.012, 1.104, 6.898], [5.514, 8.788, 11.728], [4.382, 6.175, 7.904], [0.307, 8.926, 5.907], [2.952, 1.602, 7.382], [2.369, 8.605, 16.443], [9.197, 8.491, 11.353], [6.502, 2.56, 13.746], [7.826, 4.725, 12.89], [5.263, 8.869, 7.549], [10.074, 3.414, 11.154], [8.188, 9.722, 11.706], [6.665, 4.502, 8.697], [5.22, 7.531, 10.789], [1.798, 2.933, 9.103], [0.81, 10.486, 6.01], [8.178, 10.468, 13.156], [8.231, 9.89, 6.144], [1.426, 8.561, 12.674], [8.958, 5.893, 13.241], [2.503, 4.643, 12.088], [8.867, 1.431, 13.076], [0.596, 0.721, 8.397], [6.622, 3.643, 12.576], [0.583, 0.169, 15.544], [3.448, 6.298, 5.536], [4.139, 8.991, 5.246], [8.782, 7.199, 12.281], [2.702, 0.716, 11.7], [6.626, 3.156, 10.997], [2.056, 1.378, 8.715], [2.662, 9.651, 12.383], [9.201, 8.213, 9.764], [8.993, 6.175, 14.823], [6.462, 6.922, 9.924], [5.007, 4.136, 12.803], [9.986, 4.706, 10.212], [1.416, 1.462, 12.274], [1.498, 8.148, 5.116], [10.365, 4.466, 8.703], [9.657, 9.877, 15.568], [6.758, 9.815, 5.485], [2.825, 8.132, 7.326], [5.766, 3.497, 9.62], [8.307, 6.558, 7.996], [2.994, 7.885, 5.719], [4.069, 8.03, 9.752], [2.719, 0.681, 10.059], [4.067, 4.837, 11.66], [8.932, 0.849, 6.535], [0.212, 8.972, 11.707], [9.318, 9.075, 5.218], [3.603, 5.219, 6.796], [0.397, 2.699, 6.788], [4.455, 2.186, 7.183], [5.073, 0.924, 6.346], [4.392, 4.16, 10.222], [0.615, 5.831, 10.569], [5.297, 2.321, 8.582], [10.45, 8.149, 7.325], [1.056, 3.74, 7.897], [4.576, 6.349, 11.671], [9.045, 8.014, 8.155], [8.076, 9.159, 7.577], [2.118, 5.679, 23.824], [4.06, 0.47, 15.042], [9.114, 5.679, 23.821], [8.067, 6.788, 16.553], [8.105, 5.211, 17.807], [3.974, 5.863, 19.72], [2.19, 7.019, 20.089], [7.43, 0.812, 19.802], [9.107, 2.87, 23.88], [2.113, 0.428, 23.83], [0.365, 1.72, 23.458], [0.369, 0.467, 21.875], [9.194, 3.4, 18.598], [9.12, 9.558, 22.361], [9.119, 0.43, 23.832], [0.364, 3.193, 22.072], [3.866, 6.969, 23.457], [5.566, 2.297, 16.299], [5.688, 7.1, 20.069], [5.616, 8.119, 23.884], [7.539, 6.166, 19.739], [5.611, 0.428, 23.817], [2.246, 8.41, 18.623], [7.374, 0.462, 21.874], [2.117, 4.306, 22.353], [9.06, 4.577, 20.217], [0.261, 2.111, 18.181], [9.122, 1.958, 20.049], [5.434, 3.168, 18.295], [5.568, 9.839, 20.262], [9.111, 4.304, 22.355], [7.352, 5.715, 21.874], [0.393, 6.039, 19.752], [3.667, 0.659, 19.762], [8.495, 0.374, 16.138], [5.609, 4.309, 22.357], [2.118, 2.871, 23.881], [9.252, 7.094, 19.985], [2.116, 8.121, 23.882], [9.13, 9.541, 14.064], [2.121, 9.74, 20.277], [3.822, 9.845, 18.22], [7.37, 8.439, 22.072], [7.389, 2.496, 18.279], [5.611, 5.677, 23.835], [9.032, 10.001, 20.115], [3.854, 0.46, 21.869], [0.791, 7.137, 17.941], [5.617, 9.55, 22.353], [5.608, 2.869, 23.881], [2.163, 4.528, 20.243], [3.867, 8.435, 22.064], [1.078, 10.123, 18.111], [3.861, 1.72, 23.45], [1.973, 3.272, 18.643], [3.863, 3.183, 22.056], [5.796, 4.572, 19.829], [7.365, 6.968, 23.458], [0.369, 8.439, 22.062], [0.37, 5.716, 21.87], [7.358, 3.189, 22.062], [0.258, 0.634, 19.722], [0.369, 6.973, 23.452], [2.118, 9.557, 22.355], [3.87, 5.712, 21.873], [5.574, 8.601, 18.621], [5.318, 1.858, 19.724], [3.982, 7.288, 18.256], [7.362, 1.722, 23.453], [9.121, 8.119, 23.884], [3.755, 4.372, 18.225], [3.165, 1.766, 17.781], [0.984, 7.243, 15.892], [2.319, 0.161, 16.562], [2.019, 1.844, 20.096], [4.083, 1.187, 12.454], [5.556, 7.906, 15.475], [4.559, 2.39, 14.435], [6.54, 0.429, 16.241], [2.051, 7.14, 12.235], [7.313, 7.642, 18.204], [5.784, 8.971, 16.349], [6.668, 10.402, 13.888], [6.707, 10.412, 18.129], [1.774, 4.106, 15.004], [4.709, 8.098, 14.428], [9.599, 8.368, 16.277], [0.404, 4.587, 18.294], [10.454, 2.59, 12.905], [6.302, 6.78, 15.661], [4.786, 9.715, 13.312], [1.646, 5.406, 15.426], [0.017, 5.332, 12.962], [3.03, 3.495, 14.964], [1.022, 8.314, 14.184]]}, "structure_after_r2SCAN": {"cell_angstrom": [10.5, 10.5, 29.0], "elements": "Si Si O O O Si O Si Si O O Si O O Si O O O O O O Si O O Si Si Si Si O O O Si O O O O Si O Si O O O O O Si O O O Si O O Si O Si O O Si O O O Si O Si O O O O O Si O Si O O O O Hf O Hf O Hf O O Hf O Hf Hf O O Hf O O O Hf O Hf O Hf O O O Hf O Hf O Hf Hf O Hf O O O O O O O O O O O O Hf O O O O Hf Hf O O Hf O O O Hf Hf Hf O Hf O O Hf O O O Zr Zr O O B Zr Zr O O O O O B O O O Zr O Zr O O O O", "tags": "01101100010001111011011010111101100111011111110010010011101000001100010021211111222212222112121221111122111221211121212122121212122221222111221111111111111111111111111", "positions_angstrom": [[5.265, 9.789, 6.172], [7.471, 5.842, 9.186], [0.836, 3.374, 14.562], [4.364, 3.748, 6.576], [8.539, 5.358, 10.294], [1.392, 5.797, 11.943], [2.082, 4.79, 7.227], [4.171, 7.804, 8.185], [0.012, 1.104, 6.898], [5.599, 8.849, 11.648], [4.382, 6.175, 7.904], [0.307, 8.926, 5.907], [2.952, 1.602, 7.382], [2.538, 8.594, 16.347], [9.284, 8.534, 11.327], [6.629, 2.589, 13.706], [7.932, 4.779, 12.892], [5.263, 8.869, 7.549], [10.121, 3.454, 11.157], [8.28, 9.765, 11.675], [6.665, 4.502, 8.697], [5.268, 7.567, 10.762], [1.798, 2.932, 9.1], [0.81, 10.486, 6.01], [8.297, 10.506, 13.125], [8.231, 9.89, 6.144], [1.525, 8.606, 12.59], [9.088, 5.94, 13.221], [2.592, 4.696, 12.074], [8.974, 1.469, 13.045], [0.596, 0.721, 8.397], [6.733, 3.69, 12.558], [0.767, 0.19, 15.449], [3.448, 6.298, 5.536], [4.139, 8.991, 5.246], [8.892, 7.244, 12.267], [2.808, 0.758, 11.667], [6.695, 3.179, 10.983], [2.056, 1.378, 8.715], [2.758, 9.7, 12.34], [9.235, 8.222, 9.749], [9.199, 6.218, 14.796], [6.487, 6.937, 9.888], [5.119, 4.187, 12.804], [10.02, 4.736, 10.21], [1.539, 1.535, 12.241], [1.498, 8.148, 5.116], [10.365, 4.466, 8.703], [9.837, 9.918, 15.503], [6.758, 9.815, 5.485], [2.825, 8.132, 7.326], [5.793, 3.489, 9.624], [8.307, 6.558, 7.996], [2.994, 7.885, 5.719], [4.076, 8.028, 9.75], [2.768, 0.69, 10.028], [4.16, 4.878, 11.673], [8.932, 0.849, 6.535], [0.306, 9.03, 11.631], [9.318, 9.075, 5.218], [3.603, 5.219, 6.796], [0.397, 2.699, 6.788], [4.455, 2.186, 7.183], [5.073, 0.924, 6.346], [4.44, 4.168, 10.243], [0.675, 5.848, 10.519], [5.297, 2.321, 8.582], [10.45, 8.149, 7.325], [1.056, 3.74, 7.897], [4.67, 6.388, 11.677], [9.045, 8.014, 8.155], [8.076, 9.159, 7.577], [2.294, 5.646, 23.736], [4.168, 0.493, 14.964], [9.29, 5.646, 23.732], [8.251, 6.826, 16.522], [8.276, 5.213, 17.72], [4.138, 5.852, 19.638], [2.359, 6.997, 19.995], [7.635, 0.796, 19.734], [9.283, 2.836, 23.792], [2.288, 0.395, 23.742], [0.541, 1.687, 23.37], [0.544, 0.434, 21.786], [9.368, 3.387, 18.5], [9.296, 9.525, 22.272], [9.294, 0.397, 23.744], [0.54, 3.16, 21.984], [4.042, 6.936, 23.368], [5.708, 2.303, 16.24], [5.849, 7.08, 19.982], [5.791, 8.086, 23.795], [7.716, 6.155, 19.676], [5.787, 0.395, 23.728], [2.411, 8.387, 18.526], [7.549, 0.428, 21.786], [2.292, 4.273, 22.264], [9.229, 4.556, 20.122], [0.437, 2.096, 18.097], [9.303, 1.951, 19.954], [5.635, 3.174, 18.254], [5.724, 9.816, 20.171], [9.287, 4.271, 22.266], [7.528, 5.682, 21.786], [0.566, 6.011, 19.668], [3.842, 0.63, 19.685], [8.696, 0.445, 16.073], [5.784, 4.275, 22.268], [2.294, 2.838, 23.793], [9.429, 7.072, 19.912], [2.292, 8.088, 23.794], [9.262, 9.577, 14.014], [2.308, 9.71, 20.183], [3.993, 9.833, 18.118], [7.546, 8.406, 21.983], [7.567, 2.463, 18.165], [5.787, 5.644, 23.746], [9.21, 9.988, 20.019], [4.029, 0.426, 21.781], [0.935, 7.127, 17.848], [5.792, 9.517, 22.265], [5.784, 2.836, 23.793], [2.324, 4.506, 20.153], [4.043, 8.402, 21.975], [1.248, 10.111, 18.026], [4.036, 1.686, 23.362], [2.146, 3.251, 18.559], [4.039, 3.15, 21.967], [5.983, 4.552, 19.771], [7.541, 6.935, 23.37], [0.544, 8.406, 21.973], [0.546, 5.683, 21.781], [7.534, 3.156, 21.973], [0.441, 0.618, 19.631], [0.544, 6.939, 23.364], [2.293, 9.524, 22.266], [4.046, 5.679, 21.784], [5.738, 8.587, 18.542], [5.485, 1.838, 19.636], [4.148, 7.274, 18.17], [7.537, 1.689, 23.364], [9.297, 8.086, 23.796], [3.94, 4.352, 18.164], [3.315, 1.74, 17.682], [1.13, 7.267, 15.809], [2.508, 0.164, 16.488], [2.2, 1.824, 20.01], [4.206, 1.221, 12.377], [5.768, 7.942, 15.382], [4.696, 2.421, 14.424], [6.748, 0.47, 16.216], [2.138, 7.193, 12.116], [7.492, 7.656, 18.15], [5.987, 9.006, 16.257], [6.797, 10.443, 13.857], [6.904, 10.389, 18.068], [1.914, 4.144, 14.933], [4.906, 8.126, 14.343], [9.761, 8.425, 16.226], [0.582, 4.57, 18.198], [10.559, 2.628, 12.892], [6.522, 6.82, 15.56], [4.921, 9.764, 13.267], [1.813, 5.452, 15.308], [0.128, 5.371, 12.909], [3.149, 3.5, 14.921], [1.125, 8.334, 14.093]]}, "run_times": ["melt and quench of 2 cells with the learned potential PET-MAD, 64 runs (167 atoms): 2,121 to 6,222 s each on 4 vCPUs (AMD EPYC, Intel Xeon).", "r²SCAN relaxation, 128 runs (167 atoms): 126 to 1,137 s each on 16 vCPUs (AMD EPYC, Intel Xeon).", "HSE06 single point, 4 runs (167 atoms): 639 to 1,405 s each on 16 vCPUs (AMD EPYC, Intel Xeon)."]}